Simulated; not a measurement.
{"formula": "Ca2PdH6", "space_group": "I4/mmm", "property": "orbital make-up of the electronic states", "method": {"name": "r²SCAN, with Löwdin's projections of the states", "program": "our DFT code", "known_error": "In our tests on 61 crystals, our DFT code and VASP agreed within 0.05 eV on a centre and 1 point on a share nine times in ten, but another choice of orbitals often changes a share by 10 to 60% of itself, and typically moves a centre by 0.1 eV, or by 0.3 for an early metal's d and 0.7 for a metal's p."}, "notes": ["Our DFT code projects the states on free atoms' orbitals, made orthogonal by Löwdin's method, and our own script averages over energy, so counts and shares are approximate.", "A shell's centre is the mean energy of the middle 80% of its filled states, over all its element's atoms, and its marks are the means around their 10% and 90% points. Its count includes its share of the bonds, so a formally empty shell has one too.", "Energies are from the Fermi level, and states are counted down to −12 eV. A shell may have gaps between its marks, so its centre is a mean and needn't be a level. Weight in a distant band can pull a mark far out, and the centre too.", "Densities of states are of both spins, and are converged to about 5%, except beside narrow peaks and in dips. Those at the Fermi level are averaged over about 0.1 eV, so beside a steep edge they take in its tail.", "The rest of the states lies in shells that aren't named, such as most elements' outer s, or in no orbital, as between the atoms. Most metals' empty p shells aren't projected on, so their neighbours' counts and shares take in part of that weight.", "The empty d shell of Ca is projected on for the shares, and not for the counts.", "The d shell of Ca is wide enough to take in part of the neighbours' states, so its weight at the Fermi level can be too high."], "structure": {"cell": {"a": 3.672, "c": 13.272}, "sites": [["Ca", "4e", 0, 0, 0.3486], ["Pd", "2a", 0, 0, 0], ["H", "4c", 0, 0.5, 0], ["H", "4d", 0, 0.5, 0.25], ["H", "4e", 0, 0, 0.1255]], "relaxed_in": "r²SCAN", "starting_structure": "a calculated one, made by putting other elements into a structure from the Materials Project or the Crystallography Open Database and relaxing it with the learned potential PET-OMat"}, "values": {"filled_shells": {"Pd 4d": {"electrons_per_atom": 9.2, "centre_eV": -4.57, "lower_mark_eV": -7.1, "upper_mark_eV": -3.0}, "H 1s": {"electrons_per_atom": 1.4, "centre_eV": -4.65, "lower_mark_eV": -7.6, "upper_mark_eV": -2.4}}, "states_at_the_fermi_level_per_eV_per_atom": 0.067, "mean_states_per_eV_per_atom_in_ranges_from_the_fermi_level": {"−1.5 to 0 eV": 0.062, "−0.3 to 0 eV": 0.065, "0 to 0.3 eV": 0.069, "0 to 1.5 eV": 0.09}, "shares_at_the_fermi_level_percent": {"H 1s": 34, "Pd 4d": 30, "Ca 3d": 28, "the rest": 9}, "states_at_the_fermi_level_per_eV_per_atom_of_its_element": {"Ca 3d": 0.084, "Pd 4d": 0.18, "H 1s": 0.034}}, "ground_state": {"method": "r²SCAN", "program": "our DFT code", "energy_above_hull_meV_per_atom": 0, "magnetic_order": "none"}, "notes_on_the_results": {"notes": ["Within 1.5 eV of the Fermi level the density of states, per eV and atom and averaged over about 0.1 eV, is highest (0.11) at +1.20 eV. Within 1.5 eV of the Fermi level it is lowest (0.060) at −1.00 eV."]}, "run_times": {"this_property": ["Our DFT code, r²SCAN single point with density of states, 2 runs (9 atoms, 10×10×10 k-mesh, 19×19×19 k-mesh for the density of states): 15 to 20 s each on 16 vCPUs (Intel Xeon).", "Of these, the runs added for the analysis of the shells (methods run: r²SCAN) used 5.3 vCPU-minutes.", "Of these, the runs added for the analysis of the Fermi level (methods run: r²SCAN) used 4.0 vCPU-minutes.", "A calculation may also rest on runs that weren't added for it."]}}